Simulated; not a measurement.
{"material": "amorphous Ge₃₁As₁₂Te₄₇Se₁₀", "family": "infrared chalcogenide glasses", "design": {"base": "Te", "second": "As", "second_percent": 12, "third": "Se", "third_percent": 10, "fourth": "Ge", "fourth_percent": 31}, "nominal_atomic_percent": {"As": 12.0, "Ge": 31.0, "Se": 10.0, "Te": 47.0}, "method": "One cell of this glass, which learned potentials quenched from the melt and DFT then relaxed. One cell's values scatter about the glass's. The melts were cooled under a load, which was chosen to bring six trial glasses near their measured densities. So fast a quench leaves more disorder than a real glass has, and the composition may really crystallise or unmix. VASP then calculated the cells in r²SCAN+rVV10 at one k-point, without spin. A cell counts as relaxed if no force is over 0.15 eV/Å. A learned potential proposes how the ions follow a strain or a field, and directions in which it slides are pinned. That can leave one cell's modulus a fifth too high. The moduli are Voigt's averages, an upper bound. Neighbours are counted within 0.4 Å of the sum of their covalent radii but not across four-membered rings, and their means are over the atoms. The mean bond length averages each kind of bond's median. The formation energy is from the elements' crystals and molecules, whose runs had their own cutoff and k-meshes, with no correction. The electrons' responses are plain r²SCAN's. The spectrum is of independent electrons on a finer mesh, with the empty bands raised by HSE06's shift. Tauc's line is fitted where α is 100,000 to 400,000 per cm. The index is at 1550 nm, from that spectrum alone. The index leaves out the defects' absorption, below the Tauc gap or under 0.25 eV in r²SCAN. A nearly gapless cell's index can be a fifth from the others'.", "check_against_measurements": {"summary": "Against measurements on chalcogenide films and glasses, this method's mean error, and its root-mean-square error in a change, were: density 3% low and 4% (32 cases, and 1 with no value); Young's modulus 14% low and 20% (32 cases); index 7% high and 11% (18 cases); dielectric constant κ 4% high and 24% (8 cases, and 2 with no value); Tauc gap 22% low and 29% (27 cases). Over amorphous materials of all sorts, they were 1% high and 2% for 50 bond lengths, and 1% high and 13% for 53 coordination numbers. Between like materials the Tauc gap did no better than predicting no change. There were too few cases to judge dielectric constant κ. No formation energy or thermal conductivity was compared.", "properties": {"density": {"bar": "met", "least_change_taken_as_resolved": "10%"}, "Young's modulus": {"bar": "missed, with an error in a change of 20%, against a bar of 13% and 44% for predicting no change", "least_change_taken_as_resolved": "22%"}, "refractive index": {"bar": "missed, with an error in a change of 11%, against a bar of 3.5% and 22% for predicting no change", "least_change_taken_as_resolved": "13%"}, "mean bond length": {"bar": "missed, with an error in a change of 2.7% among films, against a bar of 2% and 22% for predicting no change", "least_change_taken_as_resolved": "4%"}, "mean coordination number": {"bar": "missed, with an error in a change of 13% (15% among films), against a bar of 10% and 69% for predicting no change", "least_change_taken_as_resolved": "17%"}}, "failed": {"Tauc gap, between like materials": "an error in a change of 29%, against a bar of 9% and 24% for predicting no change"}}, "atoms_in_the_cell": {"As": 12, "Ge": 31, "Se": 10, "Te": 47}, "density_g_per_cm3": 5.067, "youngs_modulus_gpa": 20.547, "mean_coordination": 2.78, "mean_bond_length_angstrom": 2.584, "formation_energy_ev_per_atom": 0.02, "static_dielectric_constant": 16.239, "refractive_index": 3.744, "tauc_gap_ev": 0.703, "bulk_modulus_gpa": 15.871, "shear_modulus_gpa": 8.0, "electronic_dielectric_constant": 11.742, "hse06_gap_between_levels_at_gamma_ev": 1.017, "failures": [], "structure_from_the_learned_potential": {"cubic_cell_side_angstrom": 14.74, "positions_angstrom": {"As": [[10.544, 5.619, 9.957], [13.255, 1.187, 10.47], [0.826, 5.799, 3.068], [0.176, 3.282, 0.231], [14.263, 10.678, 8.296], [2.091, 7.046, 1.307], [11.463, 7.919, 12.809], [1.422, 13.537, 12.193], [3.491, 3.953, 7.625], [5.186, 13.925, 5.409], [3.737, 1.76, 10.778], [12.191, 14.06, 9.265]], "Ge": [[12.571, 13.094, 5.653], [13.677, 4.677, 1.908], [4.378, 5.47, 2.787], [7.054, 7.443, 4.933], [13.523, 10.382, 10.591], [8.642, 5.81, 11.591], [8.14, 3.791, 3.671], [7.805, 0.968, 10.382], [11.129, 2.02, 11.383], [11.224, 14.501, 3.058], [5.959, 8.01, 1.16], [6.021, 13.863, 9.656], [12.424, 3.204, 3.453], [11.449, 4.026, 5.642], [13.784, 14.31, 12.295], [14.351, 13.111, 8.597], [6.496, 4.773, 10.758], [3.982, 9.819, 9.024], [2.929, 4.028, 10.05], [3.712, 14.702, 2.254], [13.346, 7.557, 14.394], [1.434, 9.45, 1.504], [14.408, 4.344, 7.945], [13.05, 9.804, 4.836], [8.383, 9.982, 13.919], [7.345, 14.099, 2.369], [11.55, 6.452, 6.254], [6.459, 10.47, 7.205], [14.564, 1.079, 1.278], [5.789, 5.923, 6.494], [7.266, 10.63, 10.702]], "Se": [[9.249, 3.275, 5.861], [12.017, 6.092, 1.003], [14.727, 13.821, 6.391], [12.5, 2.975, 7.536], [12.334, 8.33, 10.617], [1.644, 14.188, 1.109], [8.623, 6.298, 3.627], [3.201, 0.292, 4.56], [10.798, 14.596, 5.555], [6.087, 8.631, 8.723]], "Te": [[10.968, 10.253, 13.875], [9.553, 3.08, 9.542], [7.46, 12.184, 13.017], [5.238, 12.593, 2.059], [11.932, 10.878, 7.098], [7.233, 1.031, 0.371], [5.517, 3.951, 4.764], [7.903, 9.634, 1.695], [7.403, 8.027, 12.406], [0.768, 8.924, 5.244], [9.515, 0.179, 12.323], [13.685, 9.807, 0.94], [4.472, 8.829, 13.878], [7.833, 12.427, 8.315], [7.312, 0.55, 4.674], [3.95, 10.913, 6.659], [0.909, 6.559, 13.751], [4.26, 5.966, 11.221], [2.072, 3.699, 2.094], [13.876, 6.861, 7.371], [4.831, 8.137, 3.568], [4.917, 2.136, 1.33], [1.919, 8.357, 9.697], [8.21, 9.747, 5.466], [1.813, 13.955, 9.638], [6.108, 5.453, 0.717], [11.943, 12.411, 11.381], [12.771, 14.409, 14.702], [0.402, 4.491, 10.488], [12.897, 11.991, 3.331], [3.278, 6.524, 7.011], [6.085, 2.42, 11.973], [9.445, 12.722, 2.01], [1.885, 10.839, 3.625], [14.099, 1.248, 3.839], [11.339, 7.983, 4.158], [4.679, 11.524, 10.874], [9.218, 4.427, 13.736], [2.918, 10.921, 14.703], [1.352, 2.981, 6.572], [2.509, 1.113, 13.023], [9.618, 7.019, 7.964], [11.831, 3.909, 13.019], [6.844, 4.221, 8.255], [1.093, 10.151, 11.727], [10.427, 2.252, 2.122], [4.758, 0.426, 7.702]]}}, "structure_relaxed_by_dft": {"cubic_cell_side_angstrom": 14.822, "positions_angstrom": {"As": [[10.524, 5.692, 9.944], [13.324, 1.27, 10.572], [0.778, 5.858, 2.994], [0.065, 3.333, 0.176], [14.429, 10.729, 8.586], [1.853, 7.19, 1.16], [11.156, 7.593, 12.926], [1.695, 13.835, 12.268], [3.54, 3.941, 7.52], [5.178, 14.154, 5.472], [4.023, 1.807, 10.748], [12.363, 14.081, 9.475]], "Ge": [[12.756, 13.149, 5.756], [13.707, 4.663, 1.921], [4.337, 5.581, 2.932], [7.206, 7.58, 5.046], [13.473, 10.132, 10.833], [8.644, 6.03, 11.687], [8.252, 3.951, 3.594], [7.833, 0.66, 10.704], [11.097, 1.753, 11.538], [11.315, 14.453, 3.212], [6.037, 8.14, 1.281], [5.808, 14.007, 9.712], [12.523, 3.193, 3.527], [11.527, 4.113, 5.693], [14.206, 14.674, 12.452], [14.539, 13.186, 8.752], [6.599, 4.916, 10.737], [3.971, 9.795, 9.046], [3.034, 4.021, 9.971], [3.734, 0.03, 2.291], [13.098, 7.575, 14.478], [1.095, 9.56, 1.369], [14.466, 4.387, 8.007], [13.228, 9.891, 4.986], [8.295, 10.029, 13.862], [7.428, 14.177, 2.331], [11.596, 6.546, 6.292], [6.491, 10.654, 7.269], [14.698, 1.18, 1.336], [5.966, 5.998, 6.568], [7.192, 10.668, 10.79]], "Se": [[9.324, 3.327, 5.798], [11.958, 6.029, 1.103], [0.056, 13.925, 6.515], [12.481, 3.088, 7.673], [12.224, 7.251, 10.826], [1.707, 14.392, 1.056], [8.687, 6.472, 3.627], [3.218, 0.461, 4.578], [10.91, 14.592, 5.664], [6.114, 8.7, 8.648]], "Te": [[10.67, 10.162, 12.833], [9.596, 2.178, 9.431], [7.2, 12.257, 13.122], [5.254, 12.731, 2.106], [12.148, 11.001, 7.251], [7.262, 1.024, 0.312], [5.724, 4.068, 4.748], [8.141, 9.662, 1.594], [7.078, 8.034, 12.594], [0.796, 8.884, 5.338], [9.558, 14.7, 12.594], [13.446, 9.985, 0.593], [4.359, 8.91, 14.19], [7.811, 12.526, 8.578], [7.352, 0.565, 4.635], [3.981, 11.216, 6.802], [0.591, 6.619, 13.765], [4.288, 6.032, 11.097], [2.144, 3.941, 1.798], [13.878, 6.905, 7.533], [4.929, 8.219, 3.701], [5.066, 2.166, 1.497], [1.95, 8.243, 9.651], [8.248, 9.956, 5.498], [1.915, 14.244, 9.679], [5.956, 5.597, 0.768], [12.644, 12.664, 11.68], [13.002, 14.565, 14.762], [0.507, 4.444, 10.494], [13.037, 12.04, 3.405], [3.401, 6.512, 6.908], [6.247, 2.589, 12.026], [9.547, 12.783, 2.043], [1.886, 10.669, 3.569], [14.268, 1.289, 3.905], [11.485, 8.135, 4.23], [4.566, 11.24, 11.103], [9.068, 4.374, 13.7], [2.794, 11.073, 0.029], [1.321, 3.119, 6.512], [2.897, 1.239, 13.06], [9.719, 7.295, 7.986], [11.665, 3.774, 13.089], [7.024, 4.294, 8.268], [1.23, 10.109, 11.59], [10.578, 2.044, 2.237], [5.174, 0.856, 7.629]]}}, "run_times": ["melt and quench on a learned NEP in LAMMPS, and an anneal on PET-MAD-S 1.6, 6 runs (100 atoms): 987 to 1,031 s each on 4 vCPUs (AMD EPYC).", "r²SCAN+rVV10 relaxation in VASP, 6 runs (100 atoms): 423 to 1,277 s each on 16 vCPUs (AMD EPYC, Intel Xeon).", "r²SCAN response to a field in VASP, with no result: 162 s on 16 vCPUs (AMD EPYC).", "r²SCAN+rVV10 elastic constants in VASP, 6 runs (100 atoms): 854 to 1,339 s each on 16 vCPUs (AMD EPYC, Intel Xeon).", "HSE06 levels in VASP, 4 runs (100 atoms): 171 to 269 s each on 16 vCPUs (AMD EPYC).", "r²SCAN optical spectrum in VASP, 4 runs (100 atoms): 459 to 985 s each on 16 vCPUs (AMD EPYC).", "r²SCAN response to a field in VASP, 3 runs (100 atoms): 1,473 to 3,266 s each on 16 vCPUs (AMD EPYC, Intel Xeon).", "r²SCAN+rVV10 force constants in VASP, 3 runs (100 atoms): 476 to 681 s each on 16 vCPUs (AMD EPYC)."]}